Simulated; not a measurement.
{"formula": "Cr4SnSe8", "space_group": "R-3m", "property": "band gap", "method": {"name": "HSE06, without phonons or spin–orbit coupling", "program": "dft", "known_error": "In our tests HSE06 left no gap in two magnets that are measured to have one of about 1 eV or more."}, "notes": ["The calculation keeps the crystal's symmetry, so it could miss a gap that needs orbitals or charges to order, or atoms to pair.", "The remaining notes are on the crystal's structure and ground state.", "Without a U, r²SCAN can turn an insulating sulfide or selenide with moments into a metal, as r²SCAN did GaV₄S₈ in our tests, though most such metals had no gap in HSE06 either.", "r²SCAN can give a metal moments that are too large, or that the real one lacks, and can choose the wrong order."], "caution": "The crystal's structure or ground state is in some doubt; see the notes after the results.", "structure": {"cell": {"a": 7.252, "c": 19.818}, "sites": [["Cr", "3a", 0, 0, 0], ["Cr", "9e", 0.5, 0, 0], ["Sn", "3b", 0, 0, 0.5], ["Se", "6c", 0, 0, 0.2606], ["Se", "18h", 0.166, 0.834, 0.5949]], "relaxed_in": "r²SCAN", "starting_structure": "a calculated one from the Alexandria database"}, "values": {"band_gap_eV": 0.0}, "ground_state": {"method": "r²SCAN", "program": "dft", "energy_above_hull_meV_per_atom": 63, "band_gap_eV": 0.0, "band_gap_with_spin_orbit_eV": 0.0, "magnetic_order": "antiferromagnetic", "kind_of_order_is_decided_in_this_method": false}, "notes_on_the_results": {"notes": ["The remaining notes are on the crystal's structure and ground state.", "The magnetic order is undecided, since the lowest states are too close to rank with confidence."]}, "run_times": {"this_property": ["HSE06 single point with band energies, 2 runs (26 atoms, 25 k-points, bands at 8 k-points, spin-polarised): 1.9 to 2.4 min each on 32 vCPUs (AMD EPYC).", "PBEsol+U single point, 6 runs (26 atoms, 4 k-points, spin-polarised): 12 to 19 s each on 4 vCPUs (AMD EPYC), summing to 93 s.", "PBEsol+U search for the lowest filling of the orbitals (26 atoms, 4 k-points, spin-polarised, light settings): 14 s on 4 vCPUs (AMD EPYC).", "Together these used 2.4 vCPU-hours."]}}